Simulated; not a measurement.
{"formula": "Sr2MgUO6", "space_group": "P2_1/c", "property": "point defect", "of": {"defect": "O vacancy", "site": ["O", "4e", 0.1779, 0.2122, 0.462]}, "method": {"name": "HSE06 supercell at one k-point, with the atoms held where r²SCAN left them after a search in PBEsol, and corrected for its size", "program": "VASP 6.6.1, with our DFT code for the band gap and the permittivities, and pydefect 0.10.1 for the correction", "known_error": "Seven anion vacancies' levels were 0.5 eV from measured ones on average."}, "notes": ["The remaining notes are on the crystal's structure and ground state.", "Where empty 5f levels set the gap, that in r²SCAN can be far narrower than a hybrid functional's, and we haven't tested it against measurement.", "With spin–orbit coupling a gap in r²SCAN is usually too narrow, so it needn't be nearer the real one than the gap without."], "caution": "Some of these results are doubtful; see the notes after them.", "structure": {"cell": {"a": 5.789, "b": 5.823, "c": 10.009, "beta": 125.16}, "sites": [["Sr", "4e", 0.2412, 0.0332, 0.7487], ["Mg", "2a", 0, 0, 0], ["U", "2d", 0.5, 0, 0.5], ["O", "4e", 0.1779, 0.2122, 0.462], ["O", "4e", 0.2468, 0.7167, 0.4592], ["O", "4e", 0.3268, 0.0186, 0.2518]], "relaxed_in": "r²SCAN", "starting_structure": "a calculated one from the Materials Project"}, "values": {"stable_charges": null, "transition_levels": null}, "ground_state": {"method": "r²SCAN", "program": "our DFT code", "energy_above_hull_meV_per_atom": 9, "magnetic_order": "none"}, "notes_on_the_results": {"notes": ["Charges from +2 to 0 were calculated, in a supercell of 80 atoms whose images lie 11.6 Å apart. There, at one mean-value k-point, away from Γ, VASP relaxed eight defect structures with PBEsol, and then, with r²SCAN, the best at each charge that the defect held. A relaxation stops, often at its first step in the second functional, once it is predicted to gain under 4 meV more in the first or 8 meV in the second, and that gain is counted. One that runs out of steps may have up to 50 meV left. The size correction (after Kumagai and Oba) uses a static permittivity of 13.3 to 14.7 by axis. Of three sites it is on the one that is lowest at a charge of +2, by 0.00 and 0.01 eV in PBEsol. Its other charges were started only there, and on another site its levels may differ.", "VASP then ran HSE06 on three of the defect's structures and on the perfect cell, with the atoms held. Those are the states that were stable in r²SCAN or might become so, and the hybrid hasn't tested any other charge. The valence-band top is the perfect cell's highest level, moved by r²SCAN's step from its k-point to the true top, and the gap of 4.0 eV is HSE06's by our DFT code. These values leave out spin–orbit coupling, which narrows the ground state's gap by 0.29 eV.", "Its levels in HSE06 aren't settled, since not every run finished soundly.", "Counting from the valence-band top, the study from r²SCAN's energies, in the same gap, has (+2/+1) at 2.42 eV; (+1/0) not settled.", "These further numbers aren't settled. By HSE06's own states, at +2 and +1, (+2/+1) lies 1.86 eV below the conduction-band bottom."]}, "run_times": {"this_property": ["Our DFT code, r²SCAN single point (20 atoms, 36 k-points): 13 s on 4 vCPUs (AMD EPYC).", "Our DFT code, HSE06 single point with band energies (20 atoms, 36 k-points, bands at 5 k-points): 2.4 min on 16 vCPUs (AMD EPYC).", "Our DFT code, r²SCAN single point with band energies (20 atoms, 64 k-points, bands at 4 k-points): 20 s on 4 vCPUs (Intel Xeon 6975P-C).", "Our DFT code, r²SCAN DFPT Γ-point phonons, permittivity and Born charges with their ground state (20 atoms, 60 k-points, 96-point k-mesh for the field's response in a reduced basis): 82 min on 4 vCPUs (Intel Xeon Platinum 8259CL).", "pydefect, finite-size charge corrections, 9 runs: 2 to 3 s each on 4 vCPUs, summing to 21 s.", "Its runs, timed or not, include those on the perfect crystal, and the semilocal search for the defect's structures."]}}